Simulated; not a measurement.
{"formula": "Mg4B6O12Se", "space_group": "I-43m", "property": "electric field gradients and quadrupole couplings", "method": {"name": "r²SCAN", "program": "dft", "known_error": "In our tests on 74 crystals, 83 quadrupole couplings of various elements lay typically 10% from the measured ones, and within 25% four times in five, though small ones can be far off."}, "notes": ["The gradients are for atoms at rest. Vzz is the tensor's principal value of largest size. A coupling is the size of eQVzz/h, for the isotope's tabulated quadrupole moment Q (Stone, IAEA, INDC(NDS)-0833, 2021).", "The remaining notes are on the crystal's structure and ground state.", "The gap in r²SCAN is typically 20 to 30% too narrow, by our tests."], "structure": {"cell": {"a": 7.729}, "sites": [["Mg", "8c", 0.1868, 0.1868, 0.1868], ["B", "12d", 0.25, 0.5, 0], ["O", "24g", 0.1461, 0.1461, 0.4339], ["Se", "2a", 0, 0, 0]], "relaxed_in": "r²SCAN", "starting_structure": "a guess, made by putting other elements into another crystal's structure, and relaxing or resizing it with learned potentials"}, "values": {"sites": {"Mg": {"Vzz_1e21_V_per_m2": 0.24, "asymmetry": 0.0, "isotope": "25Mg", "quadrupole_coupling_size_MHz": 1.16, "highest_NQR_line_MHz": 0.347}, "B": {"Vzz_1e21_V_per_m2": -0.135, "asymmetry": 0.0, "Vzz_axis": "along ⟨100⟩", "isotope": "11B", "quadrupole_coupling_size_MHz": 0.132, "highest_NQR_line_MHz": 0.066}, "O": {"Vzz_1e21_V_per_m2": 9.75, "asymmetry": 0.57, "isotope": "17O", "quadrupole_coupling_size_MHz": 6.03, "highest_NQR_line_MHz": 1.71}, "Se": {"Vzz_1e21_V_per_m2": 0.0}}}, "ground_state": {"method": "r²SCAN", "program": "dft", "energy_above_hull_meV_per_atom": 0, "magnetic_order": "none"}, "notes_on_the_results": {"notes": ["Among the atoms of B, Vzz lies along 3 different directions.", "By Löwdin's projections, B's p orbital along the axis of Vzz holds 0.59 electrons, and the two across it 0.60 each on average. These counts move charge from anions to cations, so they compare only between sites with like neighbours, and to about 0.03 electron. In our tests an imbalance of under 0.2 electron followed the gradient poorly."]}, "run_times": {"this_property": ["r²SCAN single point with electric field gradients (23 atoms, 6×6×6 k-mesh): 8 s on 4 vCPUs (AMD EPYC).", "r²SCAN single point (23 atoms, 6×6×6 k-mesh): 15 s on 4 vCPUs (AMD EPYC).", "Together these used 92 vCPU-seconds."]}}